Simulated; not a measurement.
{"formula": "TiRhPdZn", "space_group": "F-43m", "property": "optical response and colour of a metal", "method": {"name": "r²SCAN", "program": "dft", "known_error": "In our tests on 21 metals, its reflectance near 633 nm missed the measured one by 4 percentage points in the median, but by 19 to 28 in copper, TiN and AuAl₂, and in an earlier test by 38 in VN."}, "notes": ["The spectrum is that of independent particles, without local fields or spin–orbit coupling. The free electrons' damping isn't calculated, but taken as 0.1 eV. The transitions between bands are smeared by 0.1 eV, and their lifetimes, which would smooth peaks and dips, are left out.", "A reflectance is a flat surface's at normal incidence, and the colour is that of its mirror reflection in daylight. They and ε are means over polarisations. The film is free-standing and has that mean ε, and the sunlight is AM1.5G. The sphere is far smaller than the wavelength, and a value for a range is a mean over photon energy. The dip is the lowest clear local minimum from 390 to 750 nm, and its place is only rough.", "The lowest plasmon is taken as the first energy at which ε₁ rises through zero with an ε₂ under 2, or under 5 if that zero is sharp. The strongest peak of energy loss can lie far higher. Over 8 eV ε₁ often grazes zero, so the plasmon can be many eV wide, and another zero could have counted. Its energy hasn't been tested against measurement."], "structure": {"cell": {"a": 6.11}, "sites": [["Ti", "4a", 0, 0, 0], ["Rh", "4c", 0.25, 0.25, 0.25], ["Pd", "4d", 0.75, 0.75, 0.75], ["Zn", "4b", 0.5, 0.5, 0.5]], "relaxed_in": "r²SCAN", "starting_structure": "a calculated one from the Alexandria database"}, "values": {"unscreened_plasma_energy_of_free_electrons_eV": 4.47, "lowest_plasmon_eV": 12.51, "interband_onset_eV": null, "reflectance_percent": {"450 nm": 49, "550 nm": 46, "633 nm": 50, "650 nm": 51}, "permittivity_at_633_nm": {"ε1": 4.1, "ε2": 19}, "dip_in_reflectance": {"wavelength_nm": 530, "reflectance_percent": 45}, "interband_ε2": {"0.5 eV": 49, "0.75 eV": 35, "1 eV": 24, "1.25 eV": 21, "1.5 eV": 19, "2 eV": 18, "3 eV": 21, "5 eV": 8.0}, "colour_CIELAB": {"L*": 74, "a*": 4, "b*": -1, "C*": 4}, "sunlight_absorbed_by_an_opaque_piece_percent": 46, "daylight_through_a_10_nm_film_percent": 26, "absorption_of_a_small_sphere_in_water_um2_per_um3": {"400 to 700 nm": 11, "700 to 1350 nm": 6.1}, "mean_interband_ε2_from_800_to_2500_nm": 28}, "ground_state": {"method": "r²SCAN", "program": "dft", "energy_above_hull_meV_per_atom": 55, "magnetic_order": "none"}, "notes_on_the_results": {"notes": ["The mean ε₁ first rises through zero at 1.19 eV, but with an ε₂ of 22 that is too damped to count as a plasmon. The lowest zero that is sharp, or has little loss, is the plasmon at 12.51 eV.", "Up to 8 eV, the mean ε₂ of the transitions between bands has local peaks of 25 at 3.7 eV and 4.8 at 7.0 eV. It is already over 1 at 0.3 eV, the lowest energy that is looked at, so no onset is given. A clear window, in which it stays under 1 just above the plasmon, is looked for only where the plasmon lies under 5 eV.", "Between 0.5 and 5 eV, a small sphere of it in water absorbs with its most prominent peak at 3.36 eV, where its cross-section for each volume is 19 μm² per μm³ and ε is 0.96 + 18i. By 5 eV that cross-section has risen further, to 64. The sphere's plasmon needs ε₁ near −3.5 and a small ε₂."]}, "run_times": {"this_property": ["r²SCAN single point with independent-particle optics (4 atoms, 1,024 k-points, 65 bands, k·p interpolation between the k-points): 42 s on 4 vCPUs (Intel Xeon)."]}}